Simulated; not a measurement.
{"formula": "Ag3Zn6Ga2", "space_group": "C2/m", "property": "electric field gradients and quadrupole couplings", "method": {"name": "r²SCAN", "program": "dft", "known_error": "In our tests on 74 crystals, 83 quadrupole couplings of various elements lay typically 10% from the measured ones, and within 25% four times in five, though small ones can be far off."}, "notes": ["The gradients are for atoms at rest. Vzz is the tensor's principal value of largest size. A coupling is the size of eQVzz/h, for the isotope's tabulated quadrupole moment Q (Stone, IAEA, INDC(NDS)-0833, 2021). A site's number counts its element's sites in the structure's order."], "values": {"sites": {"Ag1": {"Vzz_1e21_V_per_m2": 2.49, "asymmetry": 0.33}, "Ag2": {"Vzz_1e21_V_per_m2": 1.56, "asymmetry": 0.57}, "Zn1": {"Vzz_1e21_V_per_m2": -1.34, "asymmetry": 0.36, "isotope": "67Zn", "quadrupole_coupling_size_MHz": 3.96, "highest_NQR_line_MHz": 1.16}, "Zn2": {"Vzz_1e21_V_per_m2": -3.13, "asymmetry": 0.03, "isotope": "67Zn", "quadrupole_coupling_size_MHz": 9.23, "highest_NQR_line_MHz": 2.77}, "Zn3": {"Vzz_1e21_V_per_m2": 2.19, "asymmetry": 0.38, "isotope": "67Zn", "quadrupole_coupling_size_MHz": 6.45, "highest_NQR_line_MHz": 1.89}, "Ga": {"Vzz_1e21_V_per_m2": -4.58, "asymmetry": 0.27, "Vzz_axis": "at 20° to its shortest bond (to Zn)", "isotope": "69Ga", "quadrupole_coupling_size_MHz": 19.0, "highest_NQR_line_MHz": 9.59}}}, "structure": {"cell": {"a": 12.261, "b": 2.808, "c": 10.65, "beta": 101.29}, "sites": [["Ag", "2a", 0, 0, 0], ["Ag", "4i", 0.3255, 0, 0.0945], ["Zn", "4i", 0.013, 0, 0.7423], ["Zn", "4i", 0.3307, 0, 0.3424], ["Zn", "4i", 0.3427, 0, 0.8213], ["Ga", "4i", 0.1445, 0, 0.4468]], "relaxed_in": "r²SCAN", "starting_structure": "a calculated one from the Alexandria database"}, "ground_state": {"method": "r²SCAN", "program": "dft", "energy_above_hull_meV_per_atom": 97, "magnetic_order": "none"}, "notes_on_the_results": {"notes": ["By Löwdin's projections, Ga's p orbital along the axis of Vzz holds 1.03 electrons, and the two across it 0.78 each on average. These counts move charge from anions to cations, so they compare only between sites with like neighbours, and to about 0.03 electron. In our tests such counts followed large changes of a gradient, but not always those of about 10%.", "At Ag1, Ag2, Zn1, Zn2 and Zn3, a coarser mesh of k-points may change the gradient by up to a quarter, or by 0.04 × 10²¹ V/m² where it is small."]}, "run_times": {"this_property": ["r²SCAN single point with electric field gradients, 2 runs (11 atoms): 15 s (540 k-points) and 37 s (1,152 k-points) on 16 vCPUs.", "r²SCAN single point (11 atoms, 540 k-points): 23 s on 16 vCPUs (AMD EPYC).", "Together these used 20 vCPU-minutes."]}}